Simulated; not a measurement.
{"material": "amorphous SiO₂/largely crystalline HfO₂ with an oxide layer of 50% La and 50% Nb, at 10.9×10¹⁴ cations/cm²", "family": "thinner and thicker dipole layers between amorphous silica and largely crystalline hafnia", "design": {"dopant": "La", "codopant": "Nb", "share": 50, "cations": 12}, "added_cations_1e14_per_cm2": {"La": 5.44, "Nb": 5.44}, "method": "Learned potentials made this structure. NEP89 quenched the two films, and PET-MAD relaxed them, and then, with every mass set to 25 u, melted the middle of the stack at 5000 K, held it at 3200 K for 4.5 ps, cooled it to 1400 K in 9 ps and then to 100 K, and relaxed it. r²SCAN at 500 eV (PAW, Γ point, dipole correction) then relaxed it for up to 12 steps, towards 0.12 eV/Å. Atoms tagged 0 stayed where the potentials put them, and those tagged 2 moved as one body. The undoped stacks' and crystalline oxides' values were calculated beforehand in the DFT code, with the same PAW files. A threshold shift is the vacuum step of a blank, which is the same stack with a layer of HfO₂, less this stack's. The blank's layer has as many cations as this one. What HSE06 adds to the blank is taken from a blank with eight. No cell was tested for whether bonds still join the silica to the hafnia.", "check_against_measurements": "At this dose the method failed its check. With La, Al and Y, mean shifts from the blank were 0.37 V off, where predicting no shift gives 0.29, though the three came out in the measured order. From the stack with no layer, which wasn't the check's zero, they were 0.20 V off. The measured values were interpolated or scaled from other doses, and the other elements and quantities are unchecked at this one. Measured with La alone, in other stacks: −55 mV for each 10¹⁴/cm² (Suarez-Segovia et al., IEEE Electron Device Letters), and −0.35 V from a cap of unknown dose (Sato et al., VLSI Symposium 2008). No measured shift was compared for Nb.", "limits": "There is no silicon channel, gate metal or fixed charge, and the layer was put at the interface by hand. The potentials have no explicit long-range electrostatics. PET-MAD's energies favour large dipoles more than r²SCAN's do, so it probably exaggerates differences between layers. The slab's free faces can set its gap. The melt's height is fixed by an assumed volume for each oxide, which the added thickness mostly repeats.", "note": "This is one small glass. Its step scatters from glass to glass by 0.6 to 1.2 V, depending on the layer, so only the mean of many is a prediction. A state's shares are as the DFT code divides it among the atoms, and another division would give other shares.", "zero_of_the_shifts": "The blank only adds HfO₂ to HfO₂, which should shift nothing, yet its vacuum step lies 0.41 ± 0.05 V from that of the stack with no layer, for an unknown cause. So the zero of these shifts is unsure by about that much, and those from the blank were mostly more negative than the measured ones.", "threshold_shift_of_all_cells_V": {"mean": -0.447, "standard_error": 0.075, "cells": 128, "mean_from_the_stack_with_no_layer": -0.037}, "r2SCAN": {"vacuum_step_hafnia_less_silica_eV": -0.856, "slab_gap_eV": 3.35, "highest_filled_state_shares": {"O": 0.96, "Si": 0.0, "Hf": 0.01, "La": 0.01, "Nb": 0.01}, "lowest_empty_state_shares": {"O": 0.33, "Si": 0.0, "Hf": 0.08, "La": 0.01, "Nb": 0.58}, "threshold_shift_V": -0.201, "largest_force_left_eV_per_angstrom": 0.991, "dopants": {"La": {"effective_coordination_number": 5.42, "oxygen_bond_angstrom": 2.426, "share_of_its_oxygens_on_Si": 0.25, "share_of_its_oxygens_on_Hf": 0.42}, "Nb": {"effective_coordination_number": 4.91, "oxygen_bond_angstrom": 1.934, "share_of_its_oxygens_on_Si": 0.18, "share_of_its_oxygens_on_Hf": 0.46}}, "Si_O_Si_bridges": 43, "oxygens_on_one_Si": 10, "O_O_bonds": 0}, "structure_from_the_learned_potentials": {"cell_angstrom": [10.5, 10.5, 31.0], "elements": "O Si O O Si O O O Si O O O Si Si O O Si O O Si Si Si O O O O O O O Si Si O O Si O Si Si O Si O O O O O O O Si O O Si O Si O Si O Si O O O Si O O O Si O O Si Si O O O O O O Hf O O Hf O Hf O Hf O O Hf O O O O O O Hf O O Hf Hf O O Hf O Hf O O O O O O Hf Hf Hf O Hf O Hf Hf O Hf O O O O Hf O O O Hf Hf O O Hf O O O Hf O O Hf O O O Hf O O O La O O O O Nb O O O O La Nb O Nb O La O La O O O O O La O O Nb O O O O Nb O Nb O La", "tags": "111010011110011110000000011011011100110100001000111110100110100100001011222122221211212122112121111122112111112221121122112212211222121112221221111111111111111111111111111111111111", "positions_angstrom": [[8.804, 5.986, 11.917], [9.222, 9.828, 12.116], [5.87, 6.032, 9.162], [5.727, 4.44, 7.278], [4.386, 8.944, 11.084], [9.86, 3.636, 5.878], [4.069, 10.345, 7.617], [7.614, 7.698, 10.373], [8.625, 1.305, 14.375], [6.924, 3.835, 9.636], [1.328, 7.51, 12.413], [3.89, 1.062, 5.274], [5.192, 7.603, 6.062], [5.88, 1.073, 10.959], [1.987, 4.004, 9.221], [3.053, 6.208, 9.431], [1.562, 5.576, 9.125], [2.062, 2.992, 5.627], [9.553, 6.292, 6.036], [6.739, 4.906, 8.436], [4.602, 10.347, 6.072], [10.162, 10.208, 6.504], [0.714, 2.523, 7.815], [4.682, 3.587, 5.19], [3.867, 2.398, 7.533], [8.575, 8.461, 12.691], [2.578, 3.184, 11.605], [0.279, 1.008, 5.707], [8.841, 2.154, 8.959], [8.462, 8.657, 9.377], [3.622, 2.554, 5.913], [0.462, 5.678, 10.34], [4.954, 2.043, 11.82], [7.788, 7.23, 11.946], [6.201, 0.14, 6.239], [4.479, 6.776, 8.906], [9.99, 4.994, 11.516], [0.671, 1.814, 10.204], [4.22, 1.172, 8.559], [3.108, 1.515, 9.67], [7.399, 4.626, 5.302], [4.439, 8.884, 5.364], [8.222, 4.952, 7.749], [5.248, 6.187, 5.268], [5.601, 1.108, 9.354], [1.017, 6.368, 7.744], [5.783, 4.693, 5.686], [9.318, 7.638, 8.372], [0.364, 4.638, 12.823], [2.079, 2.659, 10.138], [2.954, 9.732, 10.973], [3.674, 2.529, 12.686], [5.6, 10.02, 11.459], [8.778, 4.847, 6.203], [4.009, 7.984, 12.349], [7.301, 9.563, 6.742], [8.658, 9.953, 5.963], [8.495, 0.497, 12.949], [0.299, 10.064, 12.444], [10.303, 7.266, 7.128], [7.356, 1.711, 11.07], [10.142, 0.188, 8.058], [4.367, 7.405, 7.433], [8.084, 2.86, 10.191], [7.586, 9.566, 8.344], [0.325, 8.695, 6.474], [10.347, 1.604, 8.826], [0.586, 2.57, 6.199], [9.203, 3.663, 11.017], [6.732, 8.081, 6.339], [9.152, 9.71, 10.462], [4.739, 8.131, 9.782], [8.926, 9.481, 23.795], [5.426, 6.758, 23.995], [1.927, 8.233, 25.38], [3.379, 1.968, 18.57], [3.668, 1.837, 25.804], [0.173, 0.396, 24.274], [5.419, 4.229, 23.798], [0.173, 5.645, 24.281], [8.252, 3.081, 20.344], [5.428, 8.232, 25.385], [3.174, 2.773, 21.63], [9.464, 5.528, 20.001], [7.174, 0.394, 24.281], [3.663, 8.053, 21.686], [7.172, 1.834, 25.809], [7.063, 2.047, 18.252], [0.176, 9.528, 25.747], [1.924, 6.758, 23.992], [5.379, 0.066, 20.12], [7.178, 1.252, 20.095], [1.923, 1.509, 23.988], [1.863, 5.771, 20.229], [8.92, 2.981, 25.385], [0.346, 1.55, 20.514], [7.177, 0.168, 22.126], [6.141, 6.562, 15.404], [7.324, 8.099, 19.237], [2.356, 4.643, 17.513], [1.92, 2.98, 25.382], [7.179, 9.528, 25.758], [9.469, 8.239, 19.729], [7.366, 8.276, 21.352], [3.676, 7.088, 25.804], [1.978, 0.286, 20.238], [3.723, 0.05, 22.139], [1.708, 2.746, 17.822], [5.346, 4.264, 21.62], [2.013, 9.326, 21.685], [0.173, 1.834, 25.805], [3.674, 5.645, 24.279], [8.925, 6.759, 23.993], [3.761, 6.695, 20.105], [1.81, 4.179, 21.592], [8.923, 1.511, 23.992], [8.996, 4.343, 21.652], [0.319, 0.143, 22.174], [3.678, 9.531, 25.756], [0.177, 7.086, 25.809], [0.059, 2.988, 21.96], [8.982, 9.469, 21.692], [5.431, 9.479, 23.799], [5.424, 1.507, 23.995], [7.14, 5.137, 22.113], [8.927, 8.232, 25.382], [7.173, 5.644, 24.283], [0.186, 5.567, 22.161], [3.643, 5.372, 22.089], [3.673, 0.395, 24.278], [7.164, 4.277, 25.759], [1.93, 9.48, 23.795], [1.692, 8.179, 19.883], [5.42, 2.982, 25.384], [10.361, 3.619, 16.769], [9.106, 0.578, 20.465], [5.444, 9.218, 21.622], [8.915, 4.231, 23.801], [7.178, 7.084, 25.81], [1.921, 4.229, 23.798], [3.849, 1.393, 20.372], [0.166, 4.276, 25.755], [3.669, 4.28, 25.756], [8.751, 4.892, 14.966], [6.456, 4.408, 14.392], [5.393, 7.936, 19.908], [6.383, 8.262, 17.312], [7.381, 6.209, 18.405], [7.313, 2.234, 14.655], [2.38, 6.194, 16.542], [9.946, 2.294, 14.251], [7.578, 10.02, 18.87], [0.316, 1.307, 18.415], [5.051, 5.22, 19.92], [8.27, 4.007, 18.088], [5.838, 6.338, 17.232], [1.394, 5.214, 15.075], [1.948, 9.179, 12.525], [2.286, 10.054, 16.715], [5.166, 8.288, 14.32], [6.233, 4.505, 16.804], [0.624, 9.516, 18.103], [8.746, 0.253, 15.597], [2.321, 2.174, 15.93], [2.992, 1.287, 13.428], [1.202, 3.288, 19.783], [3.503, 6.698, 15.008], [6.82, 0.297, 16.806], [0.177, 8.121, 21.983], [4.827, 0.149, 15.483], [0.249, 6.873, 20.531], [5.636, 2.464, 20.868], [6.482, 6.847, 12.775], [1.104, 7.327, 17.122], [2.67, 9.361, 14.23], [3.017, 0.547, 15.355], [3.984, 6.69, 17.825], [10.317, 4.031, 14.93], [4.159, 3.816, 13.546], [2.564, 5.634, 13.052]]}, "structure_after_r2SCAN": {"cell_angstrom": [10.5, 10.5, 31.0], "elements": "O Si O O Si O O O Si O O O Si Si O O Si O O Si Si Si O O O O O O O Si Si O O Si O Si Si O Si O O O O O O O Si O O Si O Si O Si O Si O O O Si O O O Si O O Si Si O O O O O O Hf O O Hf O Hf O Hf O O Hf O O O O O O Hf O O Hf Hf O O Hf O Hf O O O O O O Hf Hf Hf O Hf O Hf Hf O Hf O O O O Hf O O O Hf Hf O O Hf O O O Hf O O Hf O O O Hf O O O La O O O O Nb O O O O La Nb O Nb O La O La O O O O O La O O Nb O O O O Nb O Nb O La", "tags": "111010011110011110000000011011011100110100001000111110100110100100001011222122221211212122112121111122112111112221121122112212211222121112221221111111111111111111111111111111111111", "positions_angstrom": [[8.884, 5.935, 11.992], [9.306, 9.862, 12.043], [5.878, 6.038, 9.139], [5.727, 4.44, 7.278], [4.516, 8.982, 11.127], [9.86, 3.636, 5.878], [4.069, 10.345, 7.617], [7.692, 7.652, 10.403], [8.702, 1.269, 14.351], [6.954, 3.864, 9.656], [1.452, 7.582, 12.217], [3.89, 1.062, 5.274], [5.192, 7.603, 6.062], [5.974, 1.1, 10.888], [1.988, 4.012, 9.17], [3.054, 6.213, 9.416], [1.573, 5.579, 9.108], [2.062, 2.992, 5.627], [9.553, 6.292, 6.036], [6.739, 4.906, 8.436], [4.602, 10.347, 6.072], [10.162, 10.208, 6.504], [0.714, 2.523, 7.815], [4.682, 3.587, 5.19], [3.867, 2.398, 7.533], [8.813, 8.445, 12.648], [2.654, 3.248, 11.528], [0.279, 1.008, 5.707], [8.859, 2.205, 8.904], [8.458, 8.65, 9.375], [3.622, 2.554, 5.913], [0.461, 5.692, 10.297], [5.069, 2.116, 11.719], [7.938, 7.24, 11.982], [6.201, 0.14, 6.239], [4.479, 6.776, 8.906], [10.072, 4.99, 11.497], [0.678, 1.838, 10.194], [4.22, 1.172, 8.559], [3.101, 1.52, 9.649], [7.399, 4.626, 5.302], [4.439, 8.884, 5.364], [8.222, 4.952, 7.749], [5.248, 6.187, 5.268], [5.636, 1.159, 9.293], [1.017, 6.368, 7.744], [5.783, 4.693, 5.686], [9.318, 7.638, 8.372], [0.529, 4.635, 12.756], [2.091, 2.68, 10.107], [3.11, 9.769, 10.889], [3.773, 2.59, 12.566], [5.76, 10.05, 11.371], [8.778, 4.847, 6.203], [4.136, 8.19, 12.502], [7.301, 9.563, 6.742], [8.658, 9.953, 5.963], [8.541, 0.462, 12.937], [0.377, 10.187, 12.219], [10.303, 7.266, 7.128], [7.458, 1.711, 11.024], [10.142, 0.188, 8.058], [4.367, 7.405, 7.433], [8.138, 2.892, 10.165], [7.586, 9.566, 8.344], [0.325, 8.695, 6.474], [10.347, 1.604, 8.826], [0.586, 2.57, 6.199], [9.269, 3.67, 11.004], [6.732, 8.081, 6.339], [9.124, 9.753, 10.403], [4.786, 8.063, 9.861], [9.633, 9.858, 23.365], [6.134, 7.135, 23.564], [2.634, 8.61, 24.95], [4.299, 2.016, 18.008], [4.376, 2.214, 25.374], [0.88, 0.773, 23.844], [6.127, 4.606, 23.368], [0.88, 6.022, 23.851], [9.356, 3.012, 20.08], [6.136, 8.609, 24.955], [4.285, 3.312, 21.39], [10.251, 5.572, 19.511], [7.882, 0.771, 23.851], [4.337, 8.512, 21.471], [7.879, 2.211, 25.379], [7.855, 2.192, 17.953], [0.884, 9.905, 25.317], [2.632, 7.135, 23.562], [6.037, 0.45, 19.657], [7.936, 1.447, 19.758], [2.63, 1.886, 23.558], [2.521, 5.892, 19.754], [9.628, 3.358, 24.955], [0.897, 1.844, 20.207], [7.91, 0.498, 21.687], [5.68, 6.119, 15.435], [7.804, 8.197, 18.841], [2.812, 4.671, 17.187], [2.628, 3.357, 24.952], [7.887, 9.905, 25.328], [9.942, 8.288, 19.321], [7.919, 8.569, 20.949], [4.383, 7.465, 25.374], [2.672, 0.681, 19.973], [4.466, 0.513, 21.72], [2.456, 2.731, 17.475], [6.055, 4.597, 21.144], [2.639, 9.682, 21.28], [0.88, 2.21, 25.375], [4.381, 6.022, 23.849], [9.632, 7.136, 23.563], [4.245, 7.118, 19.898], [2.625, 4.461, 21.204], [9.63, 1.888, 23.562], [9.769, 4.602, 21.243], [0.891, 0.479, 21.78], [4.386, 9.907, 25.326], [0.885, 7.463, 25.378], [0.911, 3.343, 21.602], [9.645, 9.588, 21.266], [6.139, 9.856, 23.369], [6.132, 1.884, 23.565], [7.908, 5.385, 21.608], [9.634, 8.609, 24.952], [7.881, 6.021, 23.852], [0.884, 5.918, 21.694], [4.364, 5.842, 21.661], [4.381, 0.772, 23.848], [7.871, 4.653, 25.329], [2.638, 9.856, 23.365], [2.523, 8.356, 19.671], [6.128, 3.359, 24.954], [10.917, 3.598, 16.51], [9.842, 0.479, 19.831], [6.066, 9.605, 21.216], [9.622, 4.608, 23.371], [7.885, 7.461, 25.38], [2.628, 4.606, 23.368], [4.491, 1.822, 19.986], [0.873, 4.653, 25.325], [4.376, 4.656, 25.326], [8.957, 4.851, 15.113], [6.582, 4.271, 14.457], [5.912, 8.267, 19.562], [6.673, 8.038, 16.951], [7.868, 6.261, 18.252], [7.311, 2.043, 14.75], [2.55, 6.376, 16.606], [9.947, 2.315, 14.185], [8.103, 10.06, 18.248], [0.821, 1.706, 18.177], [5.565, 5.528, 19.381], [8.952, 4.197, 17.777], [6.071, 6.137, 17.36], [1.469, 5.45, 15.025], [2.006, 9.275, 12.395], [2.143, 10.535, 16.593], [5.45, 8.175, 14.525], [6.686, 4.392, 16.854], [0.104, 10.076, 17.524], [8.883, 0.195, 15.561], [2.85, 2.361, 15.527], [3.115, 1.257, 13.186], [2.475, 3.189, 19.593], [3.358, 7.106, 15.009], [6.643, 0.667, 16.762], [0.833, 8.425, 21.44], [4.88, -0.091, 15.32], [0.941, 7.112, 19.936], [6.528, 2.878, 20.294], [6.656, 6.923, 12.871], [1.245, 7.288, 17.551], [2.33, 9.51, 14.206], [3.125, 0.559, 15.118], [4.203, 6.9, 17.672], [10.55, 4.081, 14.778], [4.288, 3.862, 13.438], [2.721, 5.826, 13.118]]}, "run_times": ["melt and quench of 2 cells with the learned potential PET-MAD, 64 runs (180 atoms): 2,250 to 5,180 s each on 4 vCPUs (AMD EPYC, Intel Xeon).", "r²SCAN relaxation, 128 runs (180 atoms): 137 to 967 s each on 16 vCPUs (AMD EPYC, Intel Xeon).", "HSE06 single point, 4 runs (180 atoms): 591 to 1,078 s each on 16 vCPUs (AMD EPYC, Intel Xeon)."]}